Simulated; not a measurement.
{"formula": "VF5", "space_group": "Pnma", "property": "lattice thermal conductivity", "of": {"temperature_K": 300}, "method": {"name": "the phonons' Boltzmann equation with three-phonon, four-phonon and isotope scattering, and wave-like tunnelling between branches, on forces from r²SCAN+rVV10", "program": "The DFT code, phono3py 4.13 and FourPhonon 1.3, with our own scripts for the force constants", "known_error": "In our tests near 300 K, some in PBEsol, crystals that were too anharmonic for this method or had imaginary modes came out at 0.3 to 4 times the measured value."}, "notes": ["An element's sites are numbered in the order in which the structure lists them.", "Wavevectors q are in the reciprocal axes of the conventional cell.", "The remaining notes are on the crystal's structure and ground state.", "The gap of a halide in r²SCAN+rVV10 is typically 25 to 35% too narrow, by our tests."], "caution": "Some of these results are doubtful; see the notes after them.", "values": {"conductivity_W_per_m_K": null}, "structure": {"cell": {"a": 7.327, "b": 5.378, "c": 15.786}, "sites": [["V", "4c", 0.045, 0.25, 0.1419], ["V", "4c", 0.1016, 0.25, 0.6206], ["F", "4c", 0.0152, 0.25, 0.7223], ["F", "4c", 0.0244, 0.25, 0.2509], ["F", "4c", 0.1507, 0.25, 0.0439], ["F", "4c", 0.2578, 0.25, 0.538], ["F", "8d", 0.0307, 0.5141, 0.4167], ["F", "8d", 0.1035, 0.5144, 0.8777], ["F", "8d", 0.233, 0.5007, 0.1686]], "relaxed_in": "r²SCAN+rVV10", "starting_structure": "a measured one from the Crystallography Open Database"}, "ground_state": {"method": "r²SCAN+rVV10", "program": "dft", "energy_above_hull_meV_per_atom": 0, "magnetic_order": "none"}, "notes_on_the_results": {"notes": ["The conductivity isn't settled, since at 300 K the calculated widths of its phonons are on average 27.1% of their frequencies, counting none as over 100%, and we trust this perturbation theory only up to 8%. Without four-phonon scattering, whose calculated rates are unsure once they are so high, the mean width would be 10.6%. The fitted force constants give no imaginary phonon.", "Much of the heat would pass by tunnelling between modes, which this method overestimates in a crystal of weakly bound layers, chains or molecules. The solution itself came to 1.17 W/(m K), as a mean over directions. That and the figures below may be far off, and count as no values. In our tests, crystals that were too anharmonic mostly came out at 0.4 to 0.9 times their measured conductivities, but CuI at 4 times. The force constants were fitted to the forces in 36 randomly displaced supercells, with Born charges found by perturbation theory with r²SCAN.", "By direction, the solution came to 0.95 W/(m K) along a, 1.22 along b and 1.35 along c. The lowest isn't settled, since much of it is tunnelling between modes, which this method overestimates across weakly bound layers or chains. The middle principal value, 1.22, may be too high, since 77% of it is tunnelling between modes, which this method overestimates across weakly bound chains or molecules.", "The heat capacity is 2.48 MJ/(m³ K). In displacements as large as classical thermal motion's, the cubic forces are 17% of the harmonic ones. The strongest bonds set that figure, which says little of a loosely held atom. Over all the modes, most of which carry little heat, the phonons' widths are on average 27.1% of their frequencies, and would be 10.6% without four-phonon scattering. Four-phonon collisions make 42% of the scattering of those that carry the heat.", "Half of the heat is carried by phonons below 207 cm⁻¹, and nine tenths below 463, in a spectrum that reaches 847 and whose widest gap runs from 521 to 675. Half is carried by free paths of over 0.33 nm, in modes that hold 8.7% of the heat capacity. Half is carried by phonons that are faster than 1.4 km/s, and half by those that live longer than 0.24 ps. These medians follow whichever modes still carry the heat, so more scattering can raise them.", "By frequency, in steps of 100 cm⁻¹ from zero, the shares of the heat are 29, 18, 37, 3, 6, 1, 1 and 4%, with 2% above 800. By branch, counted from the lowest at each wavevector, the first 6 carry 2, 2, 0, 0, 2 and 2%, and the other 138 together 91%.", "These are the 8 modes with the largest shares of the heat on this mesh of 105 wavevectors, each with its number of equivalent wavevectors, its frequency, speed and lifetime, and their joint share: branch 60 at q = (0, 1/7, 1/3), ×4, 236 cm⁻¹, 4.3 km/s, 0.36 ps, 1.5%; branch 68 at q = (0, 1/7, 1/3), ×4, 258 cm⁻¹, 4.6 km/s, 0.28 ps, 1.2%; branch 60 at q = (1/5, 2/7, 1/3), ×8, 233 cm⁻¹, 2.6 km/s, 0.34 ps, 1.0%; branch 55 at q = (0, 1/7, 1/3), ×4, 206 cm⁻¹, 3.7 km/s, 0.26 ps, 0.8%; branch 2 at q = (0, 1/7, 0), ×2, 14 cm⁻¹, 1.9 km/s, 0.94 ps, 0.8%; branch 59 at q = (1/5, 2/7, 1/3), ×8, 224 cm⁻¹, 2.8 km/s, 0.21 ps, 0.7%; branch 44 at q = (2/5, 1/7, 1/3), ×8, 166 cm⁻¹, 2.5 km/s, 0.23 ps, 0.7%; branch 1 at q = (0, 1/7, 1/3), ×4, 16 cm⁻¹, 1.7 km/s, 0.69 ps, 0.7%. The modes nearest Γ also stand for the longer waves that the mesh misses, so their shares, and those of the lowest frequencies, depend on the mesh. The four-phonon rates are sampled at random, so the lifetime and share of a mode that is scattered mostly that way can be far off.", "It would be 19% higher without four-phonon scattering, the same with one isotope of each element, and the same by relaxation times, which treat every collision as resisting the flow. Tunnelling between modes gives 90% of it, or 1.1 W/(m K), which is left out of the shares of the heat above. In grains of 100 nm, whose walls scatter every phonon, it is 1.17 W/(m K), or 100% as much. That includes 1.1 W/(m K) of tunnelling, which was calculated again with the walls' scattering added to the modes' widths. Of the heat in those grains, tunnelling aside, half is carried below 207 cm⁻¹ and nine tenths below 463, and the lowest three branches carry 4%. Tunnelling isn't calculated again for the mean values without four-phonon scattering and with one isotope of each element, but is held at 1.1 W/(m K).", "By the fitted force constants, the lowest optical mode at Γ is 17 cm⁻¹, moving the atoms mostly along b, with 75% of its kinetic energy on F (32% on F5 and 21% on F6) and 25% on V (14% on V2 and 11% on V1); and the lowest mode of the waves that double the cell, at q = (0, 0, 1/2), is 10 cm⁻¹, moving the atoms mostly along b, with 72% of its kinetic energy on F (25% on F5 and 18% on F6) and 28% on V (15% on V2 and 13% on V1). Under 40 cm⁻¹ the fit can be off by tens of cm⁻¹, and can hide a weak instability. A mode can be low because its atoms are heavy, so these shares needn't show which atom is held most loosely.", "At 300 K its phonons are strongly damped. Heat then also shifts their frequencies, which is left out, and can change the value by a third or more.", "In its harmonic spectrum, by frozen waves, a mode at Γ or on the zone's boundary is too soft, beside the calculation's noise, to be sure of its frequency or that it's real.", "The remaining notes are on the crystal's structure and ground state.", "Its volume ends 9% smaller than in the measured structure from which it began. The calculation leaves out thermal and zero-point expansion."]}, "run_times": {"this_property": ["Drawing of randomly displaced supercells: 4 s on 4 vCPUs (AMD EPYC).", "r²SCAN+rVV10 single point, 40 runs: from 13 s (144 atoms, 2 k-points) to 65 s (240 atoms, 4 k-points) on 16 vCPUs (AMD EPYC), summing to 18 min.", "r²SCAN DFPT permittivity and Born charges with their ground state (48 atoms, 18 k-points, further k-points of its own for the field's response): 53 s on 16 vCPUs (AMD EPYC).", "phono3py and FourPhonon, phonon Boltzmann transport with three-phonon scattering and randomly sampled four-phonon processes, after a fit of force constants to given forces (48 atoms, 105 three-phonon q-points): 12 min on 16 vCPUs (AMD EPYC).", "Together these used 8.3 vCPU-hours."]}}